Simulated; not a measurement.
{"formula": "Ca2HfNbAs4", "space_group": "P2/m", "property": "Bader charges", "method": {"name": "r²SCAN, with Bader's analysis of the density", "program": "our DFT code", "known_error": "In our tests on over 100 crystals, our DFT code's and VASP's mean charges of an element differed by 0.01 e in the median, and by about 0.3 e at most, in perchlorates, where our DFT code's match a calculation with all the electrons."}, "notes": ["Sites are numbered by element in the order of the structure's list, and are given only where an element's atoms differ by 0.05 e or more.", "A Bader charge is not an oxidation state: in a salt it's usually smaller, and in an alloy it also counts how the atoms share the space.", "Our own script averages the atoms' charges, and gives any maximum of the density on a bond between two like atoms of a non-metal or metalloid to those atoms.", "Electrons between the atoms, as in an electride, count as an atom's unless the density has a maximum there.", "The values leave out spin–orbit coupling."], "structure": {"cell": {"a": 6.703, "b": 3.857, "c": 7.147, "beta": 108.06}, "sites": [["Ca", "1a", 0, 0, 0], ["Ca", "1e", 0.5, 0.5, 0], ["Hf", "1f", 0, 0.5, 0.5], ["Nb", "1g", 0.5, 0, 0.5], ["As", "2m", 0.2451, 0, 0.7236], ["As", "2n", 0.2632, 0.5, 0.2782]], "relaxed_in": "r²SCAN", "starting_structure": "a calculated one from the Alexandria database"}, "values": {"mean_charges_e": {"Ca": 1.39, "Hf": 1.84, "Nb": 1.46, "As": -1.52}, "charges_of_unlike_sites_e": {"As1": -1.56, "As2": -1.48}, "mean_basin_volumes_Å3": {"Ca": 13.5, "Hf": 14.2, "Nb": 15.3, "As": 29.8}}, "ground_state": {"method": "r²SCAN", "program": "our DFT code", "energy_above_hull_meV_per_atom": 57, "magnetic_order": "none"}, "run_times": {"this_property": ["Our DFT code, r²SCAN single point with Bader charges (8 atoms, 490 k-points): 15 s on 16 vCPUs (AMD EPYC)."]}}